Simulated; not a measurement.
{"formula": "Ba2Al2Sn5", "space_group": "P4/mmm", "property": "Mössbauer parameters", "of": {"nucleus": "119Sn"}, "method": {"name": "r²SCAN", "program": "dft", "known_error": "In our tests its isomer shifts missed 27 measured ones by 0.12 mm/s on average, and its splittings were typically a quarter off, and too large for tin(II)."}, "notes": ["The parameters are for atoms at rest. Velocities are for the γ ray of 23.87 keV. The splitting has the sign of eQVzz, for the excited level's tabulated quadrupole moment Q of −132 mb (Stone, IAEA, INDC(NDS)-0833, 2021). A site's number counts its element's sites in the structure's order.", "The isomer shift is against CaSnO₃ or SnO₂, from the density at the nucleus by a straight line that is fitted to the measured shifts of 27 sites. How well it ranks similar crystals hasn't been tested.", "Spin–orbit coupling is left out, which can move the gradients at and beside Sn. In our tests it moved some heavy elements' by next to nothing, and Bi's in Bi₂Se₃ by over half.", "The remaining notes are on the crystal's structure and ground state.", "r²SCAN puts grey tin, the reference for Sn, about 0.1 eV per atom too far below white tin, the metal (against the real difference in Mehl et al., arXiv:2010.07168). So a metal's formation energy can be about 0.1 eV too high for each Sn atom, as our fit to measured intermetallics also finds, with a wide scatter. That changes its energy above the hull only where elemental Sn is a competing phase."], "structure": {"cell": {"a": 4.93, "c": 10.709}, "sites": [["Ba", "1a", 0, 0, 0], ["Ba", "1b", 0, 0, 0.5], ["Al", "2h", 0.5, 0.5, 0.3771], ["Sn", "1c", 0.5, 0.5, 0], ["Sn", "4i", 0, 0.5, 0.2383]], "relaxed_in": "r²SCAN", "starting_structure": "a calculated one from the Alexandria database"}, "values": {"sites": {"Sn1": {"isomer_shift_mm_per_s": 2.82, "quadrupole_splitting_mm_per_s": -1.69, "Vzz_1e21_V_per_m2": 20.4, "asymmetry": 0, "Vzz_axis": "along c"}, "Sn2": {"isomer_shift_mm_per_s": 2.43, "quadrupole_splitting_mm_per_s": 1.04, "Vzz_1e21_V_per_m2": -12.5, "asymmetry": 0.17, "Vzz_axis": "along c"}}, "mean_isomer_shift_mm_per_s": 2.51}, "ground_state": {"method": "r²SCAN", "program": "dft", "energy_above_hull_meV_per_atom": 133, "magnetic_order": "none"}, "notes_on_the_results": {"notes": ["By Löwdin's projections, Sn1's valence shell holds 1.58 s and 2.22 p electrons, of which the p orbital along the axis of Vzz holds 0.60 electrons, and the two across it 0.81 each on average; Sn2's valence shell holds 1.47 s and 2.52 p electrons, of which the p orbital along the axis of Vzz holds 0.94 electrons, and the two across it 0.79 each on average. These counts move charge from anions to cations, so they compare only between sites with like neighbours, and to about 0.03 electron. In our tests such counts followed large changes of a gradient, but not always those of about 10%. In a few test crystals an s electron was worth about +3.6 mm/s of shift, and a p electron −0.4."]}, "run_times": {"this_property": ["r²SCAN single point with electric field gradients (9 atoms, 1,568 k-points): 20 s on 16 vCPUs (Intel Xeon).", "r²SCAN single point with electric field gradients (9 atoms, 726 k-points): 33 s on 4 vCPUs (Intel Xeon).", "r²SCAN single point (9 atoms, 384 k-points): 28 s on 4 vCPUs (Intel Xeon).", "Together these used 9.4 vCPU-minutes."]}}